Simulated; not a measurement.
{"formula": "Ba2InRuO6", "space_group": "P-3m1", "property": "orbital make-up of the electronic states", "method": {"name": "r²SCAN, with Löwdin's projections of the states", "program": "our DFT code", "known_error": "In our tests on 61 crystals, our DFT code and VASP agreed within 0.05 eV on a centre and 1 point on a share nine times in ten, but another choice of orbitals often changes a share by 10 to 60% of itself, and typically moves a centre by 0.1 eV, or by 0.3 for an early metal's d and 0.7 for a metal's p."}, "notes": ["Our DFT code projects the states on free atoms' orbitals, made orthogonal by Löwdin's method, and our own script averages over energy, so counts and shares are approximate.", "A shell's centre is the mean energy of the middle 80% of its filled states, over all its element's atoms, and its marks are the means around their 10% and 90% points. Its count includes its share of the bonds, so a formally empty shell has one too.", "What a shell has below the lowest energy that is counted, as in the 2s bands of N, O and F, is left out, so its count can be short.", "Energies are from the valence-band top, and states are counted down to −12 eV, or −17 for Ba 5p and In 5s. A shell may have gaps between its marks, so its centre is a mean and needn't be a level. Weight in a distant band can pull a mark far out, and the centre too.", "The shares of the highest filled and the lowest empty state are means over any states that are degenerate with them. Those within 0.3 eV can differ, since a flatter band nearby can outweigh that state.", "The rest of the states lies in shells that aren't named, such as most elements' outer s, or in no orbital, as between the atoms. Most metals' empty p shells aren't projected on, so their neighbours' counts and shares take in part of that weight.", "The empty d shell of Ba is projected on for the shares, and not for the counts.", "The d shell of Ba is wide enough to take in part of the neighbours' states, so its weight in the filled states can be too high.", "These states are calculated without spin–orbit coupling, which would split Ba 5p and In 5p.", "The remaining notes are on the crystal's structure and ground state.", "A real form can lie above another if it is made at high pressure or temperature. DFT can also misrank two forms, as r²SCAN puts rutile above anatase, and hcp Co above bcc.", "r²SCAN can choose the wrong magnetic order, or give one to a crystal that really has none."], "caution": "The crystal's structure or ground state is in some doubt; see the notes after the results.", "structure": {"cell": {"a": 5.862, "c": 14.509}, "sites": [["Ba", "2c", 0, 0, 0.2473], ["Ba", "2d", "1/3", "2/3", 0.0946], ["Ba", "2d", "1/3", "2/3", 0.4019], ["In", "1a", 0, 0, 0], ["In", "2d", "1/3", "2/3", 0.6514], ["Ru", "1b", 0, 0, 0.5], ["Ru", "2d", "1/3", "2/3", 0.8431], ["O", "6i", 0.1561, 0.8439, 0.5778], ["O", "6i", 0.1728, 0.8272, 0.9155], ["O", "6i", 0.513, 0.487, 0.2427]], "relaxed_in": "r²SCAN", "starting_structure": "a measured one from the Crystallography Open Database"}, "values": {"filled_shells": {"Ba 5p": {"electrons_per_atom": 5.9, "centre_eV": -11.3, "lower_mark_eV": -11.7, "upper_mark_eV": -10.4}, "In 5s": {"electrons_per_atom": 0.5, "centre_eV": -6.08, "lower_mark_eV": -7.0, "upper_mark_eV": -2.9}, "In 5p": {"electrons_per_atom": 0.7, "centre_eV": -4.17, "lower_mark_eV": -8.1, "upper_mark_eV": -1.7}, "Ru 4d": {"electrons_per_atom": 5.6, "centre_eV": -4.17, "lower_mark_eV": -6.0, "upper_mark_eV": -0.4}, "O 2p": {"electrons_per_atom": 5.1, "centre_eV": -2.57, "lower_mark_eV": -5.4, "upper_mark_eV": -0.9}}, "shares_within_0.3_eV_of_the_valence_band_top_percent": {"O 2p": 55, "Ru 4d": 38, "Ba 5d": 3, "In 5p": 1, "the rest": 3}, "shares_within_0.3_eV_of_the_conduction_band_bottom_percent": {"Ru 4d": 62, "O 2p": 29, "Ba 5d": 4, "In 5p": 1, "In 5s": 1, "the rest": 3}, "shares_of_the_highest_filled_state_percent": {"O 2p": 59, "Ru 4d": 36, "Ba 5d": 2, "the rest": 2}, "shares_of_the_lowest_empty_state_percent": {"Ru 4d": 63, "O 2p": 26, "Ba 5d": 4, "In 5s": 2, "In 5p": 1, "the rest": 4}}, "ground_state": {"method": "r²SCAN", "program": "our DFT code", "energy_above_hull_meV_per_atom": 29, "magnetic_order": "antiferromagnetic"}, "notes_on_the_results": {"notes": ["The highest energy at which Ba 5p holds most of the states is −10.89 eV, and the next band begins 3.65 eV above that.", "The remaining notes are on the crystal's structure and ground state.", "The crystal lies 29 meV per atom above another structure of this formula, one from Alexandria in space group Fm-3m.", "Without a U, the gap in r²SCAN of a compound with moments on an open d shell can be several times too narrow.", "The ground state leaves out spin–orbit coupling, which is strong on Ru, and can change or remove the moments, and with them the order and any gap."]}, "run_times": {"this_property": ["Our DFT code, r²SCAN single point with density of states, 2 runs (60 atoms, 45 k-points, 240-point k-mesh for the density of states, spin-polarised): 8.2 to 8.8 min each on 16 vCPUs (AMD EPYC).", "Of these, the runs added for the analysis of the shells (methods run: r²SCAN) used 2.2 vCPU-hours.", "Of these, the runs added for the analysis of the band edges (methods run: r²SCAN) used 2.3 vCPU-hours.", "A calculation may also rest on runs that weren't added for it."]}}